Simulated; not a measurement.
{"formula": "KAuNpTe3", "space_group": "Cmcm", "property": "electric field gradients and quadrupole couplings", "method": {"name": "r²SCAN+rVV10", "program": "dft", "known_error": "In our tests on 74 crystals, none a known magnet or with a U, 83 quadrupole couplings lay typically 10% from the measured ones, but small ones can be far off, and in four salts with nearly degenerate d orbitals Fe's Mössbauer splittings were mostly 1.6 to 3 times too large."}, "notes": ["The gradients are for atoms at rest. Vzz is the tensor's principal value of largest size. A coupling is the size of eQVzz/h, for the isotope's tabulated quadrupole moment Q (Stone, IAEA, INDC(NDS)-0833, 2021). A site's number counts its element's sites in the structure's order. The gradients are calculated with harder PAW data than usual, which can change the gradients at elements other than Au by about a tenth.", "Spin–orbit coupling is left out, which can move the gradients at and beside Au, Np and Te. In our tests it moved some heavy elements' by next to nothing, and Bi's in Bi₂Se₃ by over half.", "The gradients are those of the magnetic state, whose order, uneven filling of the orbitals or slight distortion can give a site a gradient or an asymmetry that the structure's symmetry forbids. Where it makes a site's atoms differ, the largest is given. An NQR line leaves out the hyperfine field of that order, which would split it.", "The remaining notes are on the crystal's structure and ground state.", "A partly filled 5f shell has several states in r²SCAN, and a calculation can end in one that is up to 0.1 eV per atom above the lowest, with another gap and another ranking of the magnetic orders.", "The ground state's moments on neptunium are the spins alone, without the orbital moments that spin–orbit coupling brings. The real moments on neptunium, and their order, may be quite different, or they may vanish.", "With moments on an open 5f shell, the gap in r²SCAN+rVV10 was typically one to two thirds of HSE06's in our tests, both without spin–orbit coupling, which may narrow them.", "r²SCAN+rVV10 can choose the wrong magnetic order, or give one to a crystal that really has none."], "caution": "Some of these results are doubtful; see the notes after them.", "values": {"sites": {"K": {"Vzz_1e21_V_per_m2": -0.122, "asymmetry": 0.41, "isotope": "39K", "quadrupole_coupling_size_MHz": 0.178, "highest_NQR_line_MHz": 0.091}, "Np": {"Vzz_1e21_V_per_m2": null}, "Te1": {"Vzz_1e21_V_per_m2": 20.9, "asymmetry": 0.76}, "Te2": {"Vzz_1e21_V_per_m2": 27.6, "asymmetry": 0.13}}}, "structure": {"cell": {"a": 4.379, "b": 15.4, "c": 11.335}, "sites": [["K", "4c", 0, 0.2431, 0.25], ["Au", "4c", 0, 0.5362, 0.25], ["Np", "4a", 0, 0, 0], ["Te", "4c", 0, 0.9242, 0.25], ["Te", "8f", 0, 0.3642, 0.5504]], "relaxed_in": "r²SCAN+rVV10", "starting_structure": "a calculated one from the Open Quantum Materials Database"}, "ground_state": {"method": "r²SCAN+rVV10", "program": "dft", "energy_above_hull_meV_per_atom": 0, "magnetic_order": "antiferromagnetic"}, "notes_on_the_results": {"notes": ["In 10²¹ V/m², Vzz comes out as +6.94 (asymmetry 0.82) at Np. That isn't given as a value, since the f shell may be partly filled, and this calculation can't be relied on for which of its orbitals are filled.", "By Löwdin's projections, Au's d orbitals hold 9.72 electrons, and dxy + dx²−y² − (dxz + dyz)/2 − dz² is +0.05, with z along the axis of Vzz. These counts move charge from anions to cations, so they compare only between sites with like neighbours, and to about 0.03 electron. A positive imbalance makes Vzz more positive, but uneven p orbitals, which aren't counted, often outweigh it.", "Where the asymmetry is near 1, Vzz's sign and axis say little.", "The remaining notes are on the crystal's structure and ground state.", "The ground state's band edges weren't searched for again with spin–orbit coupling, so its gap with that may be too wide."]}, "run_times": {"this_property": ["r²SCAN+rVV10 single point with electric field gradients (24 atoms, 192 k-points, spin-polarised, 800 eV cutoff): 36 min on 32 vCPUs (Intel Xeon).", "r²SCAN+rVV10 single point, with its SCF unconverged (24 atoms, 192 k-points, spin-polarised): 64 min on 16 vCPUs (AMD EPYC).", "r²SCAN+rVV10 single point (24 atoms, 192 k-points, spin-polarised): 73 min on 32 vCPUs (Intel Xeon).", "Together these used 75 vCPU-hours."]}}